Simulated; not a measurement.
{"formula": "Gd5Ir2", "space_group": "C2/c", "property": "relaxed structure and formation energy", "method": {"name": "r²SCAN", "program": "dft", "known_error": "On alloys and other crystals with few anions or none in our tests, it missed measured formation enthalpies by 0.05 eV per atom and volumes by 1.5% on average. Its competing phases and elements may have used any of our builds. Put on one zero, their energies agreed within 0.13 meV per atom in nine of ten, but about one magnetic run in fifty ended in another state."}, "notes": ["A learned potential took the relaxation's first steps, and DFT finished it. No distortion of lower symmetry was looked for, except any that an order of spins or orbitals brings, so the crystal may be unstable against one.", "The values with spin–orbit coupling rest on a further run, with no atom moved and the spins started along c. All the others leave it out.", "The hull is built from a list of measured and predicted phases of these elements, in the same method. Most of those were relaxed by a learned potential and then loosely by DFT, which in a few left the potential's cell as it was.", "In our tests the cohesive energies of 22 transition metals missed by 0.4 eV per atom on average, and a compound carries its elements' errors in proportion.", "The states at the Fermi level are averaged over about 0.1 eV.", "A label such as Gd1 counts that element's sites, in the structure's order.", "The formation energy is relative to ferromagnetic hcp Gd and fcc Ir.", "Our list of phases has no other structure of this formula, so none was compared.", "r²SCAN can choose the wrong magnetic order in a metal."], "caution": "Some of these results are doubtful; see the notes after them.", "values": {"formation_energy_eV_per_atom": -0.618, "energy_above_hull_meV_per_atom": 0, "cohesive_energy_eV_per_atom": 5.53, "band_gap_eV": 0.0, "states_at_fermi_level_per_eV_per_atom": 0.74, "unenhanced_sommerfeld_coefficient_mJ_per_K2_per_mol_of_atoms": 1.74, "density_g_per_cm3": 10.27, "volume_Å3_per_atom": 27.03, "magnetic_order": "antiferromagnetic", "kind_of_order_is_decided_in_this_method": false, "net_moment_μB_per_formula_unit": 0.0, "formation_energy_with_spin_orbit_eV_per_atom": -0.609, "band_gap_with_spin_orbit_eV": 0.0, "states_at_fermi_level_with_spin_orbit_per_eV_per_atom": 0.76, "dimensions_of_bonding": 3, "is_polar": false, "nearest_neighbours_Å": {"Gd–Ir": 2.78}, "neighbours": {"Gd1": "4 Ir (2 at 2.93 and 2 at 2.99 Å) and 8 Gd at 3.49 to 3.70 Å", "Gd2": "3 Ir (1 at 2.78, 1 at 2.84 and 1 at 3.55 Å, the nearest two 136° apart) and 7 Gd at 3.51 to 3.74 Å", "Gd3": "3 Ir (1 at 2.83, 1 at 2.91 and 1 at 3.12 Å) and 9 Gd at 3.49 to 3.74 Å", "Ir": "8 Gd (7 at 2.78 to 3.12 and 1 at 3.55 Å)"}, "lowest_mixture_of_other_formulas": [{"formula": "Gd7Ir3", "space_group": "P6_3mc", "share_of_atoms": 0.714, "formation_energy_eV_per_atom": -0.636, "structure_is_by_analogy": true}, {"formula": "Gd3Ir", "space_group": "Pnma", "share_of_atoms": 0.286, "formation_energy_eV_per_atom": -0.536, "structure_is_by_analogy": true}], "energy_above_that_mixture_meV_per_atom": -11}, "structure": {"cell": {"a": 16.251, "b": 6.543, "c": 7.175, "beta": 97.27}, "sites": [["Gd", "4e", 0, 0.0699, 0.25], ["Gd", "8f", 0.0931, 0.3896, 0.9184], ["Gd", "8f", 0.2167, 0.0703, 0.315], ["Ir", "8f", 0.1129, 0.2119, 0.575]], "relaxed_in": "r²SCAN", "before_relaxation": {"source": "a calculated one from the Open Quantum Materials Database", "space_group": "C2/c", "cell": {"a": 16.047, "b": 6.526, "c": 7.223, "beta": 97.04}, "sites": [["Gd", "4e", 0, 0.0707, 0.25], ["Gd", "8f", 0.0926, 0.3862, 0.9187], ["Gd", "8f", 0.2193, 0.0684, 0.3156], ["Ir", "8f", 0.1111, 0.212, 0.5746]]}}, "notes_on_the_results": {"notes": ["The relaxed crystal is itself among the listed phases, one built by analogy with a form of Tb₅Ir₂.", "The magnetic order is undecided, since the lowest states are too close to rank with confidence."]}, "run_times": {"relaxation_and_ground_state": ["r²SCAN single point (14 atoms, 30 k-points, spin-polarised): 45 s on 4 vCPUs (AMD EPYC).", "r²SCAN single point, 82 runs (spin-polarised): from 22 s (14 atoms, 120 k-points, light settings) to 2.7 min (14 atoms, 240 k-points) on 16 vCPUs (AMD EPYC), summing to 74 min.", "r²SCAN relaxation, 3 runs (spin-polarised): from 48 s (14 atoms, 100 k-points, 5 steps) to 2.8 min (14 atoms, 120 k-points, 4 steps) on 16 vCPUs (AMD EPYC), summing to 4.9 min.", "r²SCAN single point with band energies (28 atoms, 120 k-points, bands at 120 k-points, spin-polarised): 3.7 min on 16 vCPUs (AMD EPYC).", "r²SCAN single point with density of states (28 atoms, 24 k-points, 192-point k-mesh for the density of states, spin-polarised): 76 s on 16 vCPUs (AMD EPYC).", "r²SCAN+SOC single point with density of states (28 atoms, 24 k-points, 192-point k-mesh for the density of states): 4.6 min on 16 vCPUs (AMD EPYC).", "Together these used 24 vCPU-hours."]}}